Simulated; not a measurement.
{"step": "SiCl2I2* → SiClI2* + Cl*", "face": "tetragonal WSi₂(112)", "about": "Part of a network of reactions for the thermal atomic layer deposition of WSi2 on itself. The slab was cut from the crystal at rev-vdW-DF2's lattice (a = 3.226, c = 7.858 Å), and is 8.4 Å thick, with its lowest 57% of atoms held and Si outermost. In rev-vdW-DF2 it had the lowest surface energy of 19 endings of 9 low-index faces that aren't polar, each in its smallest cell, at chemical potentials midway between those of the film's equilibria with its two neighbouring solids. In rev-vdW-DF2's tests of this slab with Cl, CO and an adatom, a finer k-mesh than the energies' moved an energy of adsorption by up to 0.005 eV (0.3%), a wider cell (where the site was the same) by 0.04 eV (2.4%), and more held layers by 0.09 eV (5.5%), where the percentages are of those energies' mean size. Its outer atoms shift off their symmetric places, in patterns that lie within 0.02 eV a cell of one another. The film is taken to be this form of the crystal, though it may grow in another, or be amorphous.", "method": "Plane-wave PAW DFT in our DFT code. rev-vdW-DF2 made the structures and vibrations, from starts that learned potentials proposed, and r²SCAN+rVV10, optB88-vdW and RPBE are single points on those structures. optB88-vdW is close kin to rev-vdW-DF2, so their agreement shows little, and RPBE has no dispersion, so it binds large fragments too weakly. A star marks what is adsorbed. Each fragment is alone in its cell on a clean face, where a film that grows is crowded and rough. Energies are electronic, with no zero-point energy unless they say so. The slab is W24Si60, with its lowest 48 atoms held, in a cell of 1.24 nm² by 27.5 Å, with a dipole correction. Its k-mesh is 2×2 shifted for structures and 3×3 for energies, which are extrapolated from a Gaussian smearing of 0.2 eV. Each energy had a search for lower electronic states. rev-vdW-DF2's also tested for a magnet, and the other methods have spin only where it found one. Wavenumbers are with the slab held still, so by the reduced mass the stretch of a bond to one of its atoms is too low, by up to about half where that atom is much the lighter. Reactants and products are each at their lowest found, and apart, from runs that aren't among those timed here. For a metal complex that any cycle doses, a whole silane, H2, O2, O3 and N2O, that is only among the forms in which it lands from the gas. Free molecules and solids were relaxed in rev-vdW-DF2 too, in cells and meshes of their own, and each method has one cutoff for them and the slab. Atoms count as bonded within 1.22 times the sum of their covalent radii plus 0.1 Å, and hollows of different stacking aren't told apart.", "search": "The learned potential PET-MAD began 36 scans and 80 guesses with the bonds half made, and refined the lowest. Another learned potential climbed from 32 copies of the lowest tops. A second search began from a low pose of SiCl2I2* that DFT had relaxed, and DFT also tried pulling that apart. DFT tried 4 of the lowest paths, and a lower one may exist. Moves between sites and conformers are taken to be faster than the step. One calculator jumped between all these structures, which is the likely cause of any warning on its trajectory's energy.", "known_errors": ["Against 15 barriers of small molecules on Ru, Rh, Ir and NiAl, derived from measurements (three are those of functionals that match molecular beams, one of them RPBE), the mean absolute error was 0.41 eV (46% of the mean size) in rev-vdW-DF2, 0.50 (55%) in r²SCAN+rVV10, 0.35 (39%) in optB88-vdW and 0.16 (18%) in RPBE. On average rev-vdW-DF2 put the 7 from the gas 0.56 eV (77%) too low, the 5 splittings on the surface 0.29 eV (31%) too low and the 3 recombinations 0.28 eV (22%) too high. In rev-vdW-DF2, 29 differences between them of over 0.2 eV (0.87 on average) were 58% off, and 86% had the right sign. So rev-vdW-DF2 missed our pass mark (0.2 eV and 25%, with differences under 50% off and 85% right in sign). RPBE met it. Trends between faces are barely tested. No measured case had a halogen, a precursor or a large ligand, or was on Mo or a silicide.", "A random 162 steps were searched again on PET-MAD alone, about three times as hard and from another seed. In rev-vdW-DF2 its top was over 0.1 eV lower (about 14% of a typical barrier) in 24, and that much higher in 11. Only 10 of the lower ones were converged saddles that lead to the products, and those were at most 0.5 eV lower.", "As a test of the program alone, VASP made r²SCAN+rVV10 single points on the same structures for 1099 steps of smaller fragments without spin. Its barriers differed from our DFT code's by a mean 0.004 eV (0.6% of their mean size), and by at most 0.03."], "outcome": "The top is a saddle that was converged on DFT's forces, with a negative curvature along its mode. DFT relaxations from its two sides gave the structures before and after it. Those could stop at 0.05 eV/Å, so either may be a shelf and no true minimum.", "top_above_the_reactants_eV": {"r²SCAN+rVV10": 0.98, "optB88-vdW": 0.82}, "top_above_the_free_molecule_eV": {"rev-vdW-DF2": -0.86, "r²SCAN+rVV10": -0.62, "optB88-vdW": -0.96, "RPBE": 0.37, "range": "1.33 eV, 189% of their mean size (0.34 eV without RPBE)", "signs": "differ, but only by RPBE's"}, "reaction_energy_eV": {"r²SCAN+rVV10": -0.8, "optB88-vdW": -0.6, "RPBE": -0.8, "signs": "agree"}, "rates": {"about": "By transition-state theory, at kT/h over the highest in free energy of the top and the two sides, with no tunnelling, diffusion or count of equivalent paths. Where two fragments meet, a constant is per site, and is to be multiplied by both coverages. The adsorbate's atoms vibrate harmonically on a rigid slab, with imaginary modes and those under 50 cm⁻¹ raised to that, which understates the entropy of what is loosely bound.", "°C": [200, 300, 400], "forward": {"rev-vdW-DF2_zero_point_change_to_the_top_eV": -0.01, "rev-vdW-DF2_prefactor_over_the_top_at_300_°C_per_s": "5.9e+12", "log10_rate_constant_per_s": {"rev-vdW-DF2": [4.0, 5.5, 6.6], "r²SCAN+rVV10": [2.4, 4.2, 5.5], "optB88-vdW": [4.2, 5.7, 6.8], "RPBE": [4.0, 5.5, 6.6], "range": [1.8, 1.5, 1.3], "range_without_RPBE": [1.8, 1.5, 1.3]}}, "backward": {"rev-vdW-DF2_zero_point_change_to_the_top_eV": -0.05, "rev-vdW-DF2_prefactor_over_the_top_at_300_°C_per_s": "2.1e+13", "log10_rate_constant_per_s": {"rev-vdW-DF2": [-1.1, 1.4, 3.3], "r²SCAN+rVV10": [-5.3, -2.0, 0.3], "optB88-vdW": [-1.3, 1.3, 3.1], "RPBE": [-3.6, -0.6, 1.5], "range": [4.2, 3.4, 3.0], "range_without_RPBE": [4.2, 3.4, 3.0]}}, "from_the_gas": {"about": "Of an ideal gas that is trapped at every collision, and then either leaves or takes this step, on 15 sites a nm².", "collisions_per_site_and_s_at_10_Pa": [4300.0, 3900.0, 3600.0], "log10_chance_per_collision": {"rev-vdW-DF2": [0.0, 0.0, 0.0], "r²SCAN+rVV10": [0.0, 0.0, 0.0], "optB88-vdW": [0.0, 0.0, 0.0], "RPBE": [-7.9, -7.0, -6.4], "range": [7.9, 7.0, 6.4], "range_without_RPBE": [0.0, 0.0, 0.0]}}}, "in_rev-vdW-DF2": {"apart": {"SiCl2I2*": "Cl to 1 Si; I to 1 Si (×2)", "Cl*": "Cl to 1 Si", "SiClI2*": "Si to 1 Si"}, "along_the_path": {"before": {"eV_against_the_top_on_the_structures_mesh": -0.82, "parting_Cl1–Si2_Å": 2.4, "bonded": "Cl to 1 Si; I to 1 Si (×2)"}, "top": {"eV_against_the_top_on_the_structures_mesh": 0.0, "parting_Cl1–Si2_Å": 3.34, "bonded": "Cl to 1 Si; Si to 2 Si; I to 1 Si (×2)"}, "after": {"eV_against_the_top_on_the_structures_mesh": -1.92, "parting_Cl1–Si2_Å": 3.71, "bonded": "Cl to 1 Si; Si to 2 Si and 1 W; I to 1 Si (×2)"}}, "at_the_top": {"bonds_to_the_slab_Å": {"Cl1–Si(s)": [2.19], "Si2–Si(s)": [2.75, 2.92], "I4–Si(s)": [2.57], "I5–Si(s)": [2.59]}, "own_bonds_Å": {"Si2–Cl3": 2.12, "Si2–I4": 3.07, "Si2–I5": 3.08}, "bader_charge_e": -1.21, "bader_charges_e": {"Cl1": -0.71, "Si2": 0.92, "Cl3": -0.71, "I4": -0.37, "I5": -0.34}, "work_function_eV": {"clean": 4.63, "with_it": 5.06}, "largest_move_of_a_slab_atom_Å": 0.29, "wavenumbers_cm-1": "73i 24 28 36 45 56 67 73 89 93 113 131 147 260 429", "structure_Å": "Cl1 0.00 0.00 2.12; Si2 -3.22 0.89 2.18; Cl3 -2.70 0.87 4.23; I4 -4.19 3.77 2.59; I5 -4.30 -1.97 2.55; Si(s) -1.04 0.57 0.27; Si(s) -3.79 1.41 -0.47; Si(s) -4.32 3.80 0.02; Si(s) -4.32 -2.56 0.03"}}, "notes": ["SiCl2I2* is taken as it lands from the gas, with no full bond from its Si to the slab. A form with one may be much lower, and may be the one in which it lands on another face.", "Past the top further bonds part, to give SiCl* + Cl* + 2 I*, so the path doesn't end at the equation's products, and any backward rate follows only from detailed balance."], "run_times": ["a search for a fragment's poses with the learned potential PET-MAD (89 atoms): 648 s on 16 vCPUs (Intel Xeon).", "a search for a step's saddles with the learned potential PET-MAD, 2 runs (89 atoms): 1,057 to 5,255 s each on 16 vCPUs (AMD EPYC, Intel Xeon).", "rev-vdW-DF2 search for a saddle and its ends in our DFT code, with the learned potential PET-MAD choosing the steps, 3 runs (89 atoms): 811 to 4,019 s each on 16 vCPUs (AMD EPYC, Intel Xeon).", "rev-vdW-DF2 relaxation of a slab in our DFT code (84 atoms): 26 s on 16 vCPUs (AMD EPYC).", "rev-vdW-DF2 single point on a slab in our DFT code, with a search for lower electronic states, 3 runs (84 to 89 atoms): 15 to 298 s each on 16 vCPUs (AMD EPYC).", "r²SCAN+rVV10 single point on a slab in our DFT code, with a search for lower electronic states, 2 runs (84 to 89 atoms): 90 to 108 s each on 16 vCPUs (AMD EPYC).", "optB88-vdW single point on a slab in our DFT code, with a search for lower electronic states, 2 runs (84 to 89 atoms): 30 to 83 s each on 16 vCPUs (AMD EPYC, Intel Xeon).", "RPBE single point on a slab in our DFT code, with a search for lower electronic states, 2 runs (84 to 89 atoms): 38 to 39 s each on 16 vCPUs (Intel Xeon).", "searches for saddles and their ends with a learned potential, and not DFT (89 atoms): 24 s on one shared H100.", "rev-vdW-DF2 relaxation of a held top in our DFT code, with the learned potential PET-MAD choosing the steps (89 atoms): 60 s on 16 vCPUs (AMD EPYC).", "rev-vdW-DF2 force constants of an adsorbate by finite differences in our DFT code (89 atoms): 645 s on 16 vCPUs (AMD EPYC)."]}